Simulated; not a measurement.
{"formula": "Cu5RuBr12", "space_group": "C2/m", "property": "Mössbauer parameters", "of": {"nucleus": "99Ru"}, "method": {"name": "r²SCAN+rVV10", "program": "dft", "known_error": "In our tests its isomer shifts missed 11 measured ones by 0.06 mm/s on average, of a range of 1.9."}, "notes": ["The hyperfine field rests on the calculated magnetic order, leaves out its orbital and dipolar parts, which can be as large, and isn't given as a value. In our tests on two oxides, with parallel spins, it was 0.9 and 2.9 times the measured one.", "The isomer shift is against Ru metal, from the density at the nucleus by a straight line that is fitted to the measured shifts of 11 sites. Four of those are complex ions, which we calculated in salts of our own choice. We haven't compared this nucleus's calculated couplings with measured ones.", "The gradients are those of the magnetic state, whose order, uneven filling of the orbitals or slight distortion can give a site a gradient or an asymmetry that the structure's symmetry forbids.", "The gradient at Ru depends on how its open d shell is filled, which spin–orbit coupling, left out here, can change. In our tests on four salts of Fe with nearly degenerate d orbitals, the splittings were mostly 1.6 to 3 times too large.", "The remaining notes are on the crystal's structure and ground state.", "r²SCAN+U+rVV10 can choose the wrong magnetic order, or give one to a crystal that really has none.", "Where Cu is beyond divalent, the gap and the moments can be false: r²SCAN with a U gave both to LaCuO₃, whose films are paramagnetic metals (Wang et al., arXiv:2504.07369, 2025)."], "caution": "The crystal's structure or ground state is in some doubt; see the notes after the results.", "structure": {"cell": {"a": 6.76, "b": 10.719, "c": 12.37, "beta": 103.35}, "sites": [["Cu", "2a", 0, 0, 0], ["Cu", "4g", 0, 0.3333, 0], ["Cu", "4h", 0, 0.1709, 0.5], ["Ru", "2d", 0, 0.5, 0.5], ["Br", "4i", 0.1375, 0, 0.3937], ["Br", "4i", 0.3293, 0, 0.8781], ["Br", "8j", 0.0911, 0.3349, 0.3776], ["Br", "8j", 0.17, 0.1667, 0.1217]], "relaxed_in": "r²SCAN+U+rVV10 (U = 3 eV on Cu)", "starting_structure": "a calculated one from the Alexandria database"}, "values": {"sites": {"Ru": {"isomer_shift_mm_per_s": -0.7, "quadrupole_coupling_mm_per_s": 0.57, "Vzz_1e21_V_per_m2": 7.33, "asymmetry": 0.72, "Vzz_axis": "at 21° to its shortest bond (to Br)", "contact_hyperfine_field_T": null}}}, "ground_state": {"method": "r²SCAN+U+rVV10", "program": "dft", "energy_above_hull_meV_per_atom": 12, "magnetic_order": "antiferromagnetic", "kind_of_order_is_decided_in_this_method": false}, "notes_on_the_results": {"notes": ["The parameters are for atoms at rest. Velocities are for the γ ray of 89.4 keV. They are calculated without the U, on the structure and in the magnetic order that r²SCAN+U+rVV10 gave. The coupling is eQVzz, for the excited level's tabulated quadrupole moment Q of +231 mb (Stone, IAEA, INDC(NDS)-0833, 2021).", "At Ru the calculation gives a contact hyperfine field of size 12.8 T.", "By Löwdin's projections, Ru's d orbitals hold 7.04 electrons, and dxy + dx²−y² − (dxz + dyz)/2 − dz² is +0.18, with z along the axis of Vzz. These counts move charge from anions to cations, so they compare only between sites with like neighbours, and to about 0.03 electron. A positive imbalance makes Vzz more positive, but uneven p orbitals, which aren't counted, often outweigh it.", "The remaining notes are on the crystal's structure and ground state.", "The magnetic order is undecided, since the lowest states are too close to rank with confidence.", "In its magnetic order, a distortion shifts atoms by up to 0.05 Å, which is averaged out in the structure that is given.", "The electrons with a U may settle in several states, and this is the lowest that a search found in this cell.", "The crystal has moments on Ru, which has no U, and in our tests on such compounds so narrow a gap in r²SCAN+U+rVV10 was typically a seventh of HSE06's.", "The ground state leaves out spin–orbit coupling, which is strong on Ru, and can change or remove the moments, and with them the order and any gap."]}, "run_times": {"this_property": ["r²SCAN+rVV10 single point, 4 runs (36 atoms, spin-polarised): from 2.2 min (15 k-points) to 7.0 min (120 k-points) on 16 vCPUs (Intel Xeon), summing to 19 min.", "r²SCAN+rVV10 single point with electric field gradients, 2 runs (36 atoms, spin-polarised): 3.1 min (60 k-points) and 6.8 min (128 k-points) on 16 vCPUs (Intel Xeon).", "Together these used 7.8 vCPU-hours."]}}